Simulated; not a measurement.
{"material": "amorphous Ca₀.₆Al₀.₄O₁.₂ on 4H-SiC", "family": "amorphous insulators on GaN and silicon carbide", "design": {"channel": "4H-SiC", "host": "Ca", "guest": "Al", "share": 0.4, "nitrogen": 0}, "what": "one periodic stack of amorphous Ca₀.₆Al₀.₄O₁.₂ and 4H-SiC(0001), with two interfaces", "formula": "Al20Ca30C120H24O72Si120", "method": "Quenched from the melt with the learned potential PET-MAD, and partly relaxed in r²SCAN with the channel's inner planes held. The barriers use this stack's line-up, HSE06 edges for the channel, and dielectric-dependent PBE0 edges for the vibrating glass. The channel is two mirrored halves, whose backs are capped with hydrogen and face each other across a gap.", "check_against_measurements": {"summary": "Barriers for holes were compared with 18 photoemission values from three groups, mostly of simple oxides on GaN. A change of insulator within one group's values was 0.63 eV off, against 1.03 eV for predicting no change, but among the metal oxides alone it was hardly better than predicting no change. Barriers for electrons failed the same check (1.6 eV off, no better than no change), and oxynitrides, the interface's own dipole and the other properties are unchecked.", "properties": {"barrier for holes": {"bar": "missed, with an error in a change of 0.63 eV, where 0.5 was allowed and predicting no change gives 1.03", "least_change_taken_as_resolved": "0.65 eV"}}, "failed": {"barrier for electrons": "an error in a change of 1.63 eV, against a bar of 0.50 and 1.60 for predicting no change"}}, "known_limit": "Against 12 measured cases on GaN and SiC, ten of this method's conduction edges were within about 0.8 eV, as often high as low. MgO's was about 3 eV too low, and that of an oxide of Al and Ti 1.5 eV too high. So a change in the barrier for electrons between insulators was no better than predicting none.", "caveats": ["By our own rule, a cell is partly crystallised if its cations' strongest Bragg peak is over half a perfect crystal's. Glassy ones have 0.15 to 0.4 of it, and some lie between.", "The hybrid's gaps of these glasses can miss those of real films by about 2 eV either way. Silica's is 9.9 eV against a measured 8.9 (Afanas'ev and Stesmans, 2000), and MgO's barriers on GaN are 2.3 eV for holes and 0.1 for electrons, against a measured 1.2 and 2.8 (Supardan and colleagues, 2019)."], "quench_ps": 13.8, "partly_crystallised": false, "strongest_bragg_peak_of_the_cations": 0.29, "barriers_ev": {"electrons": -0.015, "holes": 2.87}, "r2scan_gap_at_one_k_point_ev": 2.192, "largest_force_left_ev_angstrom": 0.082, "structure_from_learned_potential": {"lattice_angstrom": [[9.228, 5.328, 0.0], [-9.228, 5.328, 0.0], [0.0, 0.0, 47.664]], "sites_fractional": [["Si", 0.0032, 0.4985, 0.5758], ["Si", 0.1627, 0.8321, 0.5757], ["Si", 0.9986, 0.9999, 0.577], ["Si", 0.1641, 0.3332, 0.5743], ["Si", 0.3378, 0.6713, 0.5749], ["Si", 0.3289, 0.1671, 0.5736], ["Si", 0.4978, 0.5015, 0.5739], ["Si", 0.6638, 0.8374, 0.5771], ["Si", 0.4931, 0.996, 0.5767], ["Si", 0.6645, 0.331, 0.5732], ["Si", 0.8317, 0.6672, 0.5767], ["Si", 0.8375, 0.17, 0.5753], ["C", 0.167, 0.6671, 0.5626], ["C", 0.3304, 0.9995, 0.5623], ["C", 0.1629, 0.1658, 0.5616], ["C", 0.3318, 0.5008, 0.5616], ["C", 0.501, 0.837, 0.5615], ["C", 0.4985, 0.3341, 0.5607], ["C", 0.666, 0.6698, 0.5631], ["C", 0.8326, 0.0001, 0.563], ["C", 0.6645, 0.1627, 0.563], ["C", 0.8347, 0.5006, 0.5629], ["C", 0.9974, 0.8327, 0.5626], ["C", 0.9999, 0.3346, 0.5608], ["Si", 0.1665, 0.6666, 0.5226], ["Si", 0.3329, 0.9995, 0.5224], ["Si", 0.1654, 0.1661, 0.5221], ["Si", 0.333, 0.5002, 0.522], ["Si", 0.5007, 0.8345, 0.5223], ["Si", 0.4996, 0.3336, 0.5216], ["Si", 0.6669, 0.6679, 0.5227], ["Si", 0.8331, 0.9997, 0.5229], ["Si", 0.666, 0.1651, 0.5226], ["Si", 0.8341, 0.5006, 0.5226], ["Si", 0.9993, 0.8333, 0.5227], ["Si", 0.9999, 0.3336, 0.5218], ["C", 0.1667, 0.5, 0.509], ["C", 0.3333, 0.8333, 0.509], ["C", 0.1667, 1.0, 0.509], ["C", 0.3333, 0.3333, 0.509], ["C", 0.5, 0.6667, 0.509], ["C", 0.5, 0.1667, 0.509], ["C", 0.6667, 0.5, 0.509], ["C", 0.8333, 0.8333, 0.509], ["C", 0.6667, 1.0, 0.509], ["C", 0.8333, 0.3333, 0.509], ["C", 0.0, 0.6667, 0.509], ["C", 0.0, 0.1667, 0.509], ["Si", 0.1667, 0.5, 0.4693], ["Si", 0.3333, 0.8333, 0.4693], ["Si", 0.1667, 1.0, 0.4693], ["Si", 0.3333, 0.3333, 0.4693], ["Si", 0.5, 0.6667, 0.4693], ["Si", 0.5, 0.1667, 0.4693], ["Si", 0.6667, 0.5, 0.4693], ["Si", 0.8333, 0.8333, 0.4693], ["Si", 0.6667, 1.0, 0.4693], ["Si", 0.8333, 0.3333, 0.4693], ["Si", 0.0, 0.6667, 0.4693], ["Si", 0.0, 0.1667, 0.4693], ["C", 0.1667, 0.6667, 0.4561], ["C", 0.3333, 0.0, 0.4561], ["C", 0.1667, 0.1667, 0.4561], ["C", 0.3333, 0.5, 0.4561], ["C", 0.5, 0.8333, 0.4561], ["C", 0.5, 0.3333, 0.4561], ["C", 0.6667, 0.6667, 0.4561], ["C", 0.8333, 0.0, 0.4561], ["C", 0.6667, 0.1667, 0.4561], ["C", 0.8333, 0.5, 0.4561], ["C", 0.0, 0.8333, 0.4561], ["C", 0.0, 0.3333, 0.4561], ["Si", 0.1667, 0.6667, 0.4165], ["Si", 0.3333, 0.0, 0.4165], ["Si", 0.1667, 0.1667, 0.4165], ["Si", 0.3333, 0.5, 0.4165], ["Si", 0.5, 0.8333, 0.4165], ["Si", 0.5, 0.3333, 0.4165], ["Si", 0.6667, 0.6667, 0.4165], ["Si", 0.8333, 0.0, 0.4165], ["Si", 0.6667, 0.1667, 0.4165], ["Si", 0.8333, 0.5, 0.4165], ["Si", 0.0, 0.8333, 0.4165], ["Si", 0.0, 0.3333, 0.4165], ["C", 1.0, 0.5, 0.4034], ["C", 0.1667, 0.8333, 0.4034], ["C", 0.0, 0.0, 0.4034], ["C", 0.1667, 0.3333, 0.4034], ["C", 0.3333, 0.6667, 0.4034], ["C", 0.3333, 0.1667, 0.4034], ["C", 0.5, 0.5, 0.4034], ["C", 0.6667, 0.8333, 0.4034], ["C", 0.5, 1.0, 0.4034], ["C", 0.6667, 0.3333, 0.4034], ["C", 0.8333, 0.6667, 0.4034], ["C", 0.8333, 0.1667, 0.4034], ["Si", 1.0, 0.5, 0.3636], ["Si", 0.1667, 0.8333, 0.3636], ["Si", 0.0, 0.0, 0.3636], ["Si", 0.1667, 0.3333, 0.3636], ["Si", 0.3333, 0.6667, 0.3636], ["Si", 0.3333, 0.1667, 0.3636], ["Si", 0.5, 0.5, 0.3636], ["Si", 0.6667, 0.8333, 0.3636], ["Si", 0.5, 1.0, 0.3636], ["Si", 0.6667, 0.3333, 0.3636], ["Si", 0.8333, 0.6667, 0.3636], ["Si", 0.8333, 0.1667, 0.3636], ["C", 0.1667, 0.6667, 0.3504], ["C", 0.3333, 0.0, 0.3504], ["C", 0.1667, 0.1667, 0.3504], ["C", 0.3333, 0.5, 0.3504], ["C", 0.5, 0.8333, 0.3504], ["C", 0.5, 0.3333, 0.3504], ["C", 0.6667, 0.6667, 0.3504], ["C", 0.8333, 0.0, 0.3504], ["C", 0.6667, 0.1667, 0.3504], ["C", 0.8333, 0.5, 0.3504], ["C", 0.0, 0.8333, 0.3504], ["C", 0.0, 0.3333, 0.3504], ["H", 0.1667, 0.6667, 0.328], ["H", 0.3333, 0.0, 0.328], ["H", 0.1667, 0.1667, 0.328], ["H", 0.3333, 0.5, 0.328], ["H", 0.5, 0.8333, 0.328], ["H", 0.5, 0.3333, 0.328], ["H", 0.6667, 0.6667, 0.328], ["H", 0.8333, 0.0, 0.328], ["H", 0.6667, 0.1667, 0.328], ["H", 0.8333, 0.5, 0.328], ["H", 0.0, 0.8333, 0.328], ["H", 0.0, 0.3333, 0.328], ["Si", 0.0013, 0.4995, 0.9995], ["Si", 0.1684, 0.8344, 0.9984], ["Si", 0.9998, 0.9971, 0.9985], ["Si", 0.165, 0.3314, 0.0009], ["Si", 0.3327, 0.6627, 0.0021], ["Si", 0.3363, 0.1712, 0.0003], ["Si", 0.5026, 0.5011, 0.9997], ["Si", 0.6698, 0.8322, 0.0001], ["Si", 0.4994, 0.9929, 0.9989], ["Si", 0.6711, 0.3373, 0.9982], ["Si", 0.8355, 0.6607, 0.9995], ["Si", 0.8345, 0.1656, 0.9993], ["C", 0.1667, 0.6666, 0.013], ["C", 0.3361, 0.0014, 0.0118], ["C", 0.1662, 0.1645, 0.0131], ["C", 0.334, 0.4968, 0.0138], ["C", 0.5019, 0.831, 0.0137], ["C", 0.5046, 0.3356, 0.0128], ["C", 0.6698, 0.6658, 0.0125], ["C", 0.8344, 0.9991, 0.0128], ["C", 0.665, 0.1653, 0.0113], ["C", 0.8352, 0.4973, 0.0134], ["C", 0.0003, 0.8311, 0.0123], ["C", 0.0001, 0.3331, 0.013], ["Si", 0.166, 0.6667, 0.0527], ["Si", 0.3339, 0.0003, 0.0523], ["Si", 0.1662, 0.1659, 0.0527], ["Si", 0.3335, 0.4991, 0.0532], ["Si", 0.5007, 0.8335, 0.0531], ["Si", 0.5012, 0.3338, 0.0526], ["Si", 0.6674, 0.6666, 0.0526], ["Si", 0.8336, 0.9998, 0.0525], ["Si", 0.666, 0.1665, 0.052], ["Si", 0.8336, 0.4994, 0.0528], ["Si", 1.0, 0.8329, 0.0522], ["Si", 0.9999, 0.3334, 0.0527], ["C", 0.1667, 0.5, 0.0659], ["C", 0.3333, 0.8333, 0.0659], ["C", 0.1667, 1.0, 0.0659], ["C", 0.3333, 0.3333, 0.0659], ["C", 0.5, 0.6667, 0.0659], ["C", 0.5, 0.1667, 0.0659], ["C", 0.6667, 0.5, 0.0659], ["C", 0.8333, 0.8333, 0.0659], ["C", 0.6667, 1.0, 0.0659], ["C", 0.8333, 0.3333, 0.0659], ["C", 0.0, 0.6667, 0.0659], ["C", 0.0, 0.1667, 0.0659], ["Si", 0.1667, 0.5, 0.1057], ["Si", 0.3333, 0.8333, 0.1057], ["Si", 0.1667, 1.0, 0.1057], ["Si", 0.3333, 0.3333, 0.1057], ["Si", 0.5, 0.6667, 0.1057], ["Si", 0.5, 0.1667, 0.1057], ["Si", 0.6667, 0.5, 0.1057], ["Si", 0.8333, 0.8333, 0.1057], ["Si", 0.6667, 1.0, 0.1057], ["Si", 0.8333, 0.3333, 0.1057], ["Si", 0.0, 0.6667, 0.1057], ["Si", 0.0, 0.1667, 0.1057], ["C", 0.1667, 0.6667, 0.1189], ["C", 0.3333, 0.0, 0.1189], ["C", 0.1667, 0.1667, 0.1189], ["C", 0.3333, 0.5, 0.1189], ["C", 0.5, 0.8333, 0.1189], ["C", 0.5, 0.3333, 0.1189], ["C", 0.6667, 0.6667, 0.1189], ["C", 0.8333, 0.0, 0.1189], ["C", 0.6667, 0.1667, 0.1189], ["C", 0.8333, 0.5, 0.1189], ["C", 0.0, 0.8333, 0.1189], ["C", 0.0, 0.3333, 0.1189], ["Si", 0.1667, 0.6667, 0.1585], ["Si", 0.3333, 0.0, 0.1585], ["Si", 0.1667, 0.1667, 0.1585], ["Si", 0.3333, 0.5, 0.1585], ["Si", 0.5, 0.8333, 0.1585], ["Si", 0.5, 0.3333, 0.1585], ["Si", 0.6667, 0.6667, 0.1585], ["Si", 0.8333, 0.0, 0.1585], ["Si", 0.6667, 0.1667, 0.1585], ["Si", 0.8333, 0.5, 0.1585], ["Si", 0.0, 0.8333, 0.1585], ["Si", 0.0, 0.3333, 0.1585], ["C", 1.0, 0.5, 0.1716], ["C", 0.1667, 0.8333, 0.1716], ["C", 0.0, 0.0, 0.1716], ["C", 0.1667, 0.3333, 0.1716], ["C", 0.3333, 0.6667, 0.1716], ["C", 0.3333, 0.1667, 0.1716], ["C", 0.5, 0.5, 0.1716], ["C", 0.6667, 0.8333, 0.1716], ["C", 0.5, 1.0, 0.1716], ["C", 0.6667, 0.3333, 0.1716], ["C", 0.8333, 0.6667, 0.1716], ["C", 0.8333, 0.1667, 0.1716], ["Si", 1.0, 0.5, 0.2113], ["Si", 0.1667, 0.8333, 0.2113], ["Si", 0.0, 0.0, 0.2113], ["Si", 0.1667, 0.3333, 0.2113], ["Si", 0.3333, 0.6667, 0.2113], ["Si", 0.3333, 0.1667, 0.2113], ["Si", 0.5, 0.5, 0.2113], ["Si", 0.6667, 0.8333, 0.2113], ["Si", 0.5, 1.0, 0.2113], ["Si", 0.6667, 0.3333, 0.2113], ["Si", 0.8333, 0.6667, 0.2113], ["Si", 0.8333, 0.1667, 0.2113], ["C", 0.1667, 0.6667, 0.2245], ["C", 0.3333, 0.0, 0.2245], ["C", 0.1667, 0.1667, 0.2245], ["C", 0.3333, 0.5, 0.2245], ["C", 0.5, 0.8333, 0.2245], ["C", 0.5, 0.3333, 0.2245], ["C", 0.6667, 0.6667, 0.2245], ["C", 0.8333, 0.0, 0.2245], ["C", 0.6667, 0.1667, 0.2245], ["C", 0.8333, 0.5, 0.2245], ["C", 0.0, 0.8333, 0.2245], ["C", 0.0, 0.3333, 0.2245], ["H", 0.1667, 0.6667, 0.247], ["H", 0.3333, 0.0, 0.247], ["H", 0.1667, 0.1667, 0.247], ["H", 0.3333, 0.5, 0.247], ["H", 0.5, 0.8333, 0.247], ["H", 0.5, 0.3333, 0.247], ["H", 0.6667, 0.6667, 0.247], ["H", 0.8333, 0.0, 0.247], ["H", 0.6667, 0.1667, 0.247], ["H", 0.8333, 0.5, 0.247], ["H", 0.0, 0.8333, 0.247], ["H", 0.0, 0.3333, 0.247], ["Ca", 0.8957, 0.6129, 0.7919], ["O", 0.1108, 0.1298, 0.7848], ["O", 0.4677, 0.9732, 0.6116], ["Ca", 0.5913, 0.3708, 0.747], ["Al", 0.5975, 0.5412, 0.8635], ["Ca", 0.8704, 0.5382, 0.8661], ["O", 0.6906, 0.6237, 0.8953], ["O", 0.5353, 0.3654, 0.6552], ["Ca", 0.4877, 0.8073, 0.6957], ["O", 0.0076, 0.4842, 0.6107], ["O", 0.5308, 0.5467, 0.758], ["O", 0.4789, 0.1448, 0.9065], ["Al", 0.8301, 0.5502, 0.7026], ["Al", 0.9988, 0.378, 0.8317], ["O", 0.3706, 0.198, 0.7553], ["O", 0.6611, 0.8372, 0.7354], ["O", 0.6456, 0.3244, 0.6074], ["Ca", 0.1342, 0.3744, 0.7049], ["Ca", 0.2712, 0.9681, 0.7692], ["O", 0.3405, 0.1979, 0.9658], ["O", 0.7707, 0.095, 0.9038], ["Ca", 0.1244, 0.1895, 0.8715], ["O", 0.5165, 0.0766, 0.8508], ["O", 0.3395, 0.6639, 0.9679], ["Al", 0.0012, 0.3329, 0.6304], ["O", 0.1313, 0.1889, 0.7251], ["O", 0.9994, 0.5052, 0.9648], ["Al", 0.3299, 0.3507, 0.9519], ["Al", 0.1303, 0.2877, 0.8008], ["Al", 0.6992, 0.703, 0.7491], ["O", 0.492, 0.4873, 0.6088], ["O", 0.7843, 0.6256, 0.7303], ["O", 0.965, 0.6549, 0.917], ["Ca", 0.2612, 0.0298, 0.9327], ["O", 0.3101, 0.5834, 0.7245], ["O", 0.8372, 0.1682, 0.9656], ["Al", 0.3043, 0.9064, 0.6343], ["Ca", 0.1663, 0.1536, 0.6446], ["Al", 0.8643, 0.5089, 0.9434], ["O", 0.702, 0.3498, 0.7042], ["O", 0.8817, 0.2142, 0.7152], ["O", 0.994, 0.9932, 0.9644], ["Ca", 0.6717, 0.187, 0.8176], ["Ca", 0.5723, 0.3888, 0.917], ["Al", 0.1339, 0.9499, 0.8407], ["O", 0.424, 0.903, 0.7388], ["O", 0.8308, 0.638, 0.9652], ["O", 0.2632, 0.0961, 0.8615], ["O", 0.7359, 0.617, 0.8376], ["Ca", 0.829, 0.7956, 0.9364], ["O", 0.1548, 0.3345, 0.6086], ["O", 0.4914, 0.4937, 0.9651], ["O", 0.8539, 0.3047, 0.8556], ["Ca", 0.3275, 0.5291, 0.8917], ["Ca", 0.3152, 0.5198, 0.6386], ["O", 0.8599, 0.3078, 0.6577], ["O", 0.9515, 0.9838, 0.6689], ["Ca", 0.8297, 0.2499, 0.7599], ["O", 0.5482, 0.3603, 0.8676], ["O", 0.5128, 0.6949, 0.659], ["O", 0.1194, 0.3402, 0.6592], ["O", 0.8601, 0.1889, 0.6093], ["Ca", 0.6637, 0.1603, 0.9386], ["Ca", 0.1856, 0.6794, 0.9368], ["O", 0.5991, 0.9824, 0.6624], ["Al", 0.2249, 0.2245, 0.7558], ["Ca", 0.568, 0.6243, 0.8077], ["Ca", 0.4853, 0.9396, 0.889], ["Al", 0.4961, 0.8272, 0.636], ["O", 0.6531, 0.8451, 0.6118], ["O", 0.2085, 0.9073, 0.813], ["O", 0.3323, 0.3442, 0.9156], ["O", 0.8463, 0.6325, 0.6705], ["O", 0.0007, 0.0016, 0.6111], ["O", 0.473, 0.5927, 0.8532], ["Ca", 0.1834, 0.7008, 0.7264], ["Ca", 0.9106, 0.0171, 0.7115], ["O", 0.6591, 0.8229, 0.965], ["Ca", 0.6571, 0.6268, 0.6454], ["O", 0.3354, 0.1826, 0.6081], ["O", 0.6891, 0.3563, 0.9632], ["O", 0.3622, 0.6869, 0.6083], ["O", 0.2456, 0.8534, 0.9036], ["Al", 0.0705, 0.814, 0.8969], ["O", 0.1704, 0.3317, 0.9661], ["O", 0.2812, 0.0229, 0.6566], ["O", 0.4985, 0.9642, 0.964], ["O", 0.0589, 0.3359, 0.8974], ["O", 0.325, 0.7839, 0.6556], ["O", 0.1568, 0.3585, 0.8352], ["O", 0.6752, 0.0252, 0.7813], ["O", 0.9934, 0.0015, 0.8386], ["Al", 0.4478, 0.1696, 0.8698], ["O", 0.8295, 0.6639, 0.6111], ["O", 0.734, 0.3668, 0.7812], ["O", 0.114, 0.7145, 0.7677], ["O", 0.4352, 0.717, 0.7802], ["O", 0.0222, 0.5481, 0.8259], ["Al", 0.5504, 0.8832, 0.7594], ["Ca", 0.8784, 0.9891, 0.7975], ["Ca", 0.824, 0.4735, 0.6362], ["Al", 0.3749, 0.5646, 0.7567], ["Al", 0.4944, 0.3293, 0.6206], ["Ca", 0.8361, 0.8319, 0.8673], ["O", 0.7831, 0.7617, 0.782], ["Al", 0.4953, 0.7984, 0.951], ["Ca", 0.5216, 0.1545, 0.6719], ["O", 0.9498, 0.2624, 0.8006], ["O", 0.178, 0.8428, 0.9647], ["Ca", 0.9882, 0.1618, 0.9358], ["O", 0.2485, 0.3973, 0.7732], ["O", 0.9784, 0.5111, 0.7058], ["O", 0.4408, 0.7457, 0.9166], ["Al", 0.872, 0.2756, 0.8921], ["Al", 0.8512, 0.3269, 0.6938], ["O", 0.8081, 0.3782, 0.9127], ["Ca", 0.8048, 0.0242, 0.6425], ["Ca", 0.2309, 0.7139, 0.807], ["O", 0.0263, 0.7856, 0.8614], ["O", 0.0165, 0.9456, 0.9054], ["Ca", 0.9995, 0.8341, 0.6439], ["O", 0.1602, 0.832, 0.6101]]}, "structure_after_r2scan": {"lattice_angstrom": [[9.228, 5.328, 0.0], [-9.228, 5.328, 0.0], [0.0, 0.0, 47.664]], "sites_fractional": [["Si", 0.0026, 0.4984, 0.5756], ["Si", 0.1625, 0.8321, 0.5755], ["Si", 0.9981, 0.9997, 0.5768], ["Si", 0.163, 0.3325, 0.5742], ["Si", 0.3369, 0.6708, 0.5749], ["Si", 0.3284, 0.1668, 0.5735], ["Si", 0.4972, 0.5015, 0.5736], ["Si", 0.6628, 0.8364, 0.5767], ["Si", 0.4929, 0.9959, 0.5764], ["Si", 0.6638, 0.3307, 0.5732], ["Si", 0.8314, 0.6674, 0.5764], ["Si", 0.8363, 0.1697, 0.5751], ["C", 0.1666, 0.6672, 0.5627], ["C", 0.3302, 0.9996, 0.5623], ["C", 0.1627, 0.1656, 0.5616], ["C", 0.331, 0.5006, 0.5616], ["C", 0.5001, 0.8365, 0.5615], ["C", 0.4981, 0.334, 0.5608], ["C", 0.6654, 0.6694, 0.5629], ["C", 0.8318, 1.0, 0.563], ["C", 0.6638, 0.1628, 0.563], ["C", 0.8339, 0.5002, 0.5629], ["C", 0.9974, 0.8328, 0.5626], ["C", 0.999, 0.3342, 0.5608], ["Si", 0.1665, 0.6665, 0.5226], ["Si", 0.3327, 0.9995, 0.5224], ["Si", 0.1653, 0.166, 0.5221], ["Si", 0.3327, 0.5001, 0.5221], ["Si", 0.5004, 0.8343, 0.5222], ["Si", 0.4995, 0.3334, 0.5216], ["Si", 0.6668, 0.6678, 0.5226], ["Si", 0.833, 0.9997, 0.5229], ["Si", 0.6658, 0.1649, 0.5225], ["Si", 0.8341, 0.5004, 0.5226], ["Si", 0.9994, 0.8333, 0.5227], ["Si", 0.9999, 0.3335, 0.5218], ["C", 0.1667, 0.5, 0.509], ["C", 0.3333, 0.8333, 0.509], ["C", 0.1667, 1.0, 0.509], ["C", 0.3333, 0.3333, 0.509], ["C", 0.5, 0.6667, 0.509], ["C", 0.5, 0.1667, 0.509], ["C", 0.6667, 0.5, 0.509], ["C", 0.8333, 0.8333, 0.509], ["C", 0.6667, 1.0, 0.509], ["C", 0.8333, 0.3333, 0.509], ["C", 0.0, 0.6667, 0.509], ["C", 0.0, 0.1667, 0.509], ["Si", 0.1667, 0.5, 0.4693], ["Si", 0.3333, 0.8333, 0.4693], ["Si", 0.1667, 1.0, 0.4693], ["Si", 0.3333, 0.3333, 0.4693], ["Si", 0.5, 0.6667, 0.4693], ["Si", 0.5, 0.1667, 0.4693], ["Si", 0.6667, 0.5, 0.4693], ["Si", 0.8333, 0.8333, 0.4693], ["Si", 0.6667, 1.0, 0.4693], ["Si", 0.8333, 0.3333, 0.4693], ["Si", 0.0, 0.6667, 0.4693], ["Si", 0.0, 0.1667, 0.4693], ["C", 0.1667, 0.6667, 0.4561], ["C", 0.3333, 0.0, 0.4561], ["C", 0.1667, 0.1667, 0.4561], ["C", 0.3333, 0.5, 0.4561], ["C", 0.5, 0.8333, 0.4561], ["C", 0.5, 0.3333, 0.4561], ["C", 0.6667, 0.6667, 0.4561], ["C", 0.8333, 0.0, 0.4561], ["C", 0.6667, 0.1667, 0.4561], ["C", 0.8333, 0.5, 0.4561], ["C", 0.0, 0.8333, 0.4561], ["C", 0.0, 0.3333, 0.4561], ["Si", 0.1667, 0.6667, 0.4165], ["Si", 0.3333, 0.0, 0.4165], ["Si", 0.1667, 0.1667, 0.4165], ["Si", 0.3333, 0.5, 0.4165], ["Si", 0.5, 0.8333, 0.4165], ["Si", 0.5, 0.3333, 0.4165], ["Si", 0.6667, 0.6667, 0.4165], ["Si", 0.8333, 0.0, 0.4165], ["Si", 0.6667, 0.1667, 0.4165], ["Si", 0.8333, 0.5, 0.4165], ["Si", 0.0, 0.8333, 0.4165], ["Si", 0.0, 0.3333, 0.4165], ["C", 1.0, 0.5, 0.4034], ["C", 0.1667, 0.8333, 0.4034], ["C", 0.0, 0.0, 0.4034], ["C", 0.1667, 0.3333, 0.4034], ["C", 0.3333, 0.6667, 0.4034], ["C", 0.3333, 0.1667, 0.4034], ["C", 0.5, 0.5, 0.4034], ["C", 0.6667, 0.8333, 0.4034], ["C", 0.5, 1.0, 0.4034], ["C", 0.6667, 0.3333, 0.4034], ["C", 0.8333, 0.6667, 0.4034], ["C", 0.8333, 0.1667, 0.4034], ["Si", 1.0, 0.5, 0.3636], ["Si", 0.1667, 0.8333, 0.3636], ["Si", 0.0, 0.0, 0.3636], ["Si", 0.1667, 0.3333, 0.3636], ["Si", 0.3333, 0.6667, 0.3636], ["Si", 0.3333, 0.1667, 0.3636], ["Si", 0.5, 0.5, 0.3636], ["Si", 0.6667, 0.8333, 0.3636], ["Si", 0.5, 1.0, 0.3636], ["Si", 0.6667, 0.3333, 0.3636], ["Si", 0.8333, 0.6667, 0.3636], ["Si", 0.8333, 0.1667, 0.3636], ["C", 0.1667, 0.6667, 0.3504], ["C", 0.3333, 0.0, 0.3504], ["C", 0.1667, 0.1667, 0.3504], ["C", 0.3333, 0.5, 0.3504], ["C", 0.5, 0.8333, 0.3504], ["C", 0.5, 0.3333, 0.3504], ["C", 0.6667, 0.6667, 0.3504], ["C", 0.8333, 0.0, 0.3504], ["C", 0.6667, 0.1667, 0.3504], ["C", 0.8333, 0.5, 0.3504], ["C", 0.0, 0.8333, 0.3504], ["C", 0.0, 0.3333, 0.3504], ["H", 0.1667, 0.6667, 0.328], ["H", 0.3333, 0.0, 0.328], ["H", 0.1667, 0.1667, 0.328], ["H", 0.3333, 0.5, 0.328], ["H", 0.5, 0.8333, 0.328], ["H", 0.5, 0.3333, 0.328], ["H", 0.6667, 0.6667, 0.328], ["H", 0.8333, 0.0, 0.328], ["H", 0.6667, 0.1667, 0.328], ["H", 0.8333, 0.5, 0.328], ["H", 0.0, 0.8333, 0.328], ["H", 0.0, 0.3333, 0.328], ["Si", 0.0018, 0.5002, 0.9997], ["Si", 0.1683, 0.8355, 0.9986], ["Si", 1.0, 0.998, 0.9986], ["Si", 0.1652, 0.3319, 0.001], ["Si", 0.3325, 0.663, 0.002], ["Si", 0.3362, 0.1712, 0.0005], ["Si", 0.5025, 0.5013, 0.9999], ["Si", 0.6696, 0.8326, 0.0003], ["Si", 0.4994, 0.9934, 0.9992], ["Si", 0.671, 0.3379, 0.9985], ["Si", 0.8354, 0.6613, 0.9996], ["Si", 0.8348, 0.1662, 0.9993], ["C", 0.1672, 0.6674, 0.013], ["C", 0.3363, 0.002, 0.0119], ["C", 0.1663, 0.1649, 0.0132], ["C", 0.334, 0.4975, 0.0138], ["C", 0.5017, 0.8311, 0.0137], ["C", 0.5045, 0.3358, 0.0129], ["C", 0.6699, 0.6662, 0.0125], ["C", 0.8345, 0.9996, 0.0128], ["C", 0.6654, 0.1658, 0.0113], ["C", 0.8356, 0.498, 0.0135], ["C", 0.0001, 0.8316, 0.0123], ["C", 0.0003, 0.3335, 0.013], ["Si", 0.166, 0.6667, 0.0527], ["Si", 0.334, 0.0005, 0.0523], ["Si", 0.1661, 0.1658, 0.0527], ["Si", 0.3334, 0.4992, 0.0531], ["Si", 0.5006, 0.8333, 0.0531], ["Si", 0.5012, 0.3338, 0.0526], ["Si", 0.6673, 0.6665, 0.0526], ["Si", 0.8336, 0.9998, 0.0525], ["Si", 0.6659, 0.1665, 0.052], ["Si", 0.8337, 0.4995, 0.0528], ["Si", 0.9998, 0.8329, 0.0522], ["Si", 1.0, 0.3334, 0.0527], ["C", 0.1667, 0.5, 0.0659], ["C", 0.3333, 0.8333, 0.0659], ["C", 0.1667, 1.0, 0.0659], ["C", 0.3333, 0.3333, 0.0659], ["C", 0.5, 0.6667, 0.0659], ["C", 0.5, 0.1667, 0.0659], ["C", 0.6667, 0.5, 0.0659], ["C", 0.8333, 0.8333, 0.0659], ["C", 0.6667, 1.0, 0.0659], ["C", 0.8333, 0.3333, 0.0659], ["C", 0.0, 0.6667, 0.0659], ["C", 0.0, 0.1667, 0.0659], ["Si", 0.1667, 0.5, 0.1057], ["Si", 0.3333, 0.8333, 0.1057], ["Si", 0.1667, 1.0, 0.1057], ["Si", 0.3333, 0.3333, 0.1057], ["Si", 0.5, 0.6667, 0.1057], ["Si", 0.5, 0.1667, 0.1057], ["Si", 0.6667, 0.5, 0.1057], ["Si", 0.8333, 0.8333, 0.1057], ["Si", 0.6667, 1.0, 0.1057], ["Si", 0.8333, 0.3333, 0.1057], ["Si", 0.0, 0.6667, 0.1057], ["Si", 0.0, 0.1667, 0.1057], ["C", 0.1667, 0.6667, 0.1189], ["C", 0.3333, 0.0, 0.1189], ["C", 0.1667, 0.1667, 0.1189], ["C", 0.3333, 0.5, 0.1189], ["C", 0.5, 0.8333, 0.1189], ["C", 0.5, 0.3333, 0.1189], ["C", 0.6667, 0.6667, 0.1189], ["C", 0.8333, 0.0, 0.1189], ["C", 0.6667, 0.1667, 0.1189], ["C", 0.8333, 0.5, 0.1189], ["C", 0.0, 0.8333, 0.1189], ["C", 0.0, 0.3333, 0.1189], ["Si", 0.1667, 0.6667, 0.1585], ["Si", 0.3333, 0.0, 0.1585], ["Si", 0.1667, 0.1667, 0.1585], ["Si", 0.3333, 0.5, 0.1585], ["Si", 0.5, 0.8333, 0.1585], ["Si", 0.5, 0.3333, 0.1585], ["Si", 0.6667, 0.6667, 0.1585], ["Si", 0.8333, 0.0, 0.1585], ["Si", 0.6667, 0.1667, 0.1585], ["Si", 0.8333, 0.5, 0.1585], ["Si", 0.0, 0.8333, 0.1585], ["Si", 0.0, 0.3333, 0.1585], ["C", 1.0, 0.5, 0.1716], ["C", 0.1667, 0.8333, 0.1716], ["C", 0.0, 0.0, 0.1716], ["C", 0.1667, 0.3333, 0.1716], ["C", 0.3333, 0.6667, 0.1716], ["C", 0.3333, 0.1667, 0.1716], ["C", 0.5, 0.5, 0.1716], ["C", 0.6667, 0.8333, 0.1716], ["C", 0.5, 1.0, 0.1716], ["C", 0.6667, 0.3333, 0.1716], ["C", 0.8333, 0.6667, 0.1716], ["C", 0.8333, 0.1667, 0.1716], ["Si", 1.0, 0.5, 0.2113], ["Si", 0.1667, 0.8333, 0.2113], ["Si", 0.0, 0.0, 0.2113], ["Si", 0.1667, 0.3333, 0.2113], ["Si", 0.3333, 0.6667, 0.2113], ["Si", 0.3333, 0.1667, 0.2113], ["Si", 0.5, 0.5, 0.2113], ["Si", 0.6667, 0.8333, 0.2113], ["Si", 0.5, 1.0, 0.2113], ["Si", 0.6667, 0.3333, 0.2113], ["Si", 0.8333, 0.6667, 0.2113], ["Si", 0.8333, 0.1667, 0.2113], ["C", 0.1667, 0.6667, 0.2245], ["C", 0.3333, 0.0, 0.2245], ["C", 0.1667, 0.1667, 0.2245], ["C", 0.3333, 0.5, 0.2245], ["C", 0.5, 0.8333, 0.2245], ["C", 0.5, 0.3333, 0.2245], ["C", 0.6667, 0.6667, 0.2245], ["C", 0.8333, 0.0, 0.2245], ["C", 0.6667, 0.1667, 0.2245], ["C", 0.8333, 0.5, 0.2245], ["C", 0.0, 0.8333, 0.2245], ["C", 0.0, 0.3333, 0.2245], ["H", 0.1667, 0.6667, 0.247], ["H", 0.3333, 0.0, 0.247], ["H", 0.1667, 0.1667, 0.247], ["H", 0.3333, 0.5, 0.247], ["H", 0.5, 0.8333, 0.247], ["H", 0.5, 0.3333, 0.247], ["H", 0.6667, 0.6667, 0.247], ["H", 0.8333, 0.0, 0.247], ["H", 0.6667, 0.1667, 0.247], ["H", 0.8333, 0.5, 0.247], ["H", 0.0, 0.8333, 0.247], ["H", 0.0, 0.3333, 0.247], ["Ca", 0.8859, 0.6111, 0.7914], ["O", 0.0906, 0.1273, 0.7827], ["O", 0.4683, 0.9729, 0.6115], ["Ca", 0.581, 0.3687, 0.7461], ["Al", 0.5951, 0.5427, 0.8641], ["Ca", 0.8641, 0.5388, 0.8661], ["O", 0.6891, 0.6279, 0.8956], ["O", 0.5338, 0.3677, 0.6549], ["Ca", 0.4836, 0.808, 0.695], ["O", 0.0067, 0.4848, 0.6106], ["O", 0.5216, 0.5443, 0.7579], ["O", 0.4776, 0.1472, 0.9072], ["Al", 0.8228, 0.551, 0.7022], ["Al", 0.9917, 0.3796, 0.8313], ["O", 0.3627, 0.1982, 0.7568], ["O", 0.6533, 0.8365, 0.7359], ["O", 0.6449, 0.3247, 0.6076], ["Ca", 0.1341, 0.3746, 0.7045], ["Ca", 0.2734, 0.9703, 0.7694], ["O", 0.3409, 0.198, 0.9659], ["O", 0.7684, 0.0964, 0.9038], ["Ca", 0.1259, 0.1975, 0.87], ["O", 0.5156, 0.0778, 0.8515], ["O", 0.3397, 0.6646, 0.9678], ["Al", 0.9986, 0.3329, 0.6301], ["O", 0.1324, 0.1869, 0.7232], ["O", 0.0008, 0.5068, 0.9649], ["Al", 0.3304, 0.3503, 0.9523], ["Al", 0.1155, 0.2862, 0.799], ["Al", 0.6902, 0.701, 0.7492], ["O", 0.4911, 0.488, 0.6086], ["O", 0.7749, 0.6242, 0.73], ["O", 0.9639, 0.6541, 0.9169], ["Ca", 0.2582, 0.0302, 0.9331], ["O", 0.3044, 0.5859, 0.7244], ["O", 0.8377, 0.1694, 0.9656], ["Al", 0.3054, 0.909, 0.6339], ["Ca", 0.1665, 0.1531, 0.6441], ["Al", 0.8649, 0.5098, 0.944], ["O", 0.6987, 0.3494, 0.704], ["O", 0.8836, 0.2209, 0.7156], ["O", 0.9953, 0.9955, 0.9644], ["Ca", 0.6653, 0.1896, 0.8178], ["Ca", 0.5739, 0.3916, 0.918], ["Al", 0.1349, 0.9536, 0.841], ["O", 0.4175, 0.9035, 0.7395], ["O", 0.8313, 0.6389, 0.9652], ["O", 0.2649, 0.1025, 0.8615], ["O", 0.731, 0.621, 0.8379], ["Ca", 0.8295, 0.7981, 0.9371], ["O", 0.1521, 0.3331, 0.6085], ["O", 0.4914, 0.4935, 0.9652], ["O", 0.8503, 0.3068, 0.8558], ["Ca", 0.3283, 0.5315, 0.8935], ["Ca", 0.3135, 0.5155, 0.638], ["O", 0.8575, 0.3112, 0.6577], ["O", 0.9525, 0.9827, 0.6686], ["Ca", 0.8139, 0.244, 0.7596], ["O", 0.5553, 0.3638, 0.8682], ["O", 0.5077, 0.6915, 0.6591], ["O", 0.1146, 0.3375, 0.6589], ["O", 0.8571, 0.1886, 0.6093], ["Ca", 0.6639, 0.1622, 0.9393], ["Ca", 0.1856, 0.6834, 0.9375], ["O", 0.603, 0.9804, 0.6618], ["Al", 0.2155, 0.2216, 0.755], ["Ca", 0.5565, 0.6161, 0.8081], ["Ca", 0.487, 0.9447, 0.89], ["Al", 0.4947, 0.8251, 0.6354], ["O", 0.6512, 0.8413, 0.6116], ["O", 0.2127, 0.9134, 0.8134], ["O", 0.3328, 0.3445, 0.916], ["O", 0.8415, 0.6333, 0.6701], ["O", 0.9989, 0.0009, 0.611], ["O", 0.4638, 0.5848, 0.8539], ["Ca", 0.1766, 0.7018, 0.7264], ["Ca", 0.9083, 0.021, 0.7104], ["O", 0.659, 0.8235, 0.9651], ["Ca", 0.6555, 0.63, 0.6444], ["O", 0.3352, 0.1834, 0.608], ["O", 0.6893, 0.3578, 0.9634], ["O", 0.3606, 0.6853, 0.6085], ["O", 0.2451, 0.8547, 0.9035], ["Al", 0.0694, 0.8133, 0.8969], ["O", 0.1712, 0.3322, 0.9662], ["O", 0.2871, 0.0281, 0.6562], ["O", 0.4986, 0.9654, 0.9641], ["O", 0.0581, 0.3378, 0.8967], ["O", 0.3262, 0.7885, 0.6555], ["O", 0.1481, 0.3575, 0.8333], ["O", 0.6653, 0.0222, 0.782], ["O", 0.9932, 0.004, 0.8385], ["Al", 0.4488, 0.1729, 0.8705], ["O", 0.8294, 0.6651, 0.6108], ["O", 0.7226, 0.3654, 0.7807], ["O", 0.1068, 0.7169, 0.7678], ["O", 0.4268, 0.7141, 0.7804], ["O", 0.0126, 0.5486, 0.8255], ["Al", 0.5427, 0.8806, 0.7599], ["Ca", 0.8665, 0.9837, 0.7981], ["Ca", 0.8247, 0.4771, 0.6355], ["Al", 0.367, 0.5639, 0.7565], ["Al", 0.4936, 0.3308, 0.6202], ["Ca", 0.8381, 0.8361, 0.8682], ["O", 0.7714, 0.7572, 0.7823], ["Al", 0.4958, 0.8005, 0.9515], ["Ca", 0.5322, 0.1592, 0.669], ["O", 0.9368, 0.2641, 0.8002], ["O", 0.1775, 0.8451, 0.9648], ["Ca", 0.9899, 0.1654, 0.9362], ["O", 0.2365, 0.3947, 0.7717], ["O", 0.9739, 0.5165, 0.7056], ["O", 0.4433, 0.7509, 0.9169], ["Al", 0.8702, 0.2772, 0.8922], ["Al", 0.8512, 0.3313, 0.6938], ["O", 0.8075, 0.3793, 0.9132], ["Ca", 0.8069, 0.0205, 0.6412], ["Ca", 0.2215, 0.7132, 0.8069], ["O", 0.0259, 0.7875, 0.8613], ["O", 0.0149, 0.9445, 0.9053], ["Ca", 0.9986, 0.8333, 0.6431], ["O", 0.1607, 0.8337, 0.6101]]}, "definitions": "The barrier for holes is the channel's valence edge less the insulator's, and that for electrons is the insulator's conduction edge less the channel's. By our own rule, the glass's valence edge passes over one filled level for every 20 anions, which in oxides usually puts it 0.2 to 0.7 eV under the highest, and with nitrogen can put it further. Its conduction edge passes over up to as many empty levels that are spread over fewer than ten atoms.", "run_times": ["r²SCAN and HSE06 on the channel's crystal (8 atoms): 8 s on 16 vCPUs (Intel Xeon).", "melt, quench and vibrations of the glass with PET-MAD, 6 runs (121 atoms): 2,445 to 3,901 s each on 4 vCPUs (AMD EPYC).", "r²SCAN relaxation of the glass in the DFT code, 6 runs (121 atoms): 90 to 848 s each on 16 vCPUs (AMD EPYC).", "levels of the glass in the DFT code, once with HSE06 and twice with dielectric-dependent PBE0, 6 runs (121 atoms): 281 to 535 s each on 16 vCPUs (AMD EPYC, Intel Xeon).", "melt and quench of the insulator on the channel with PET-MAD, 10 runs (290 atoms): 707 to 3,096 s each on 16 vCPUs (AMD EPYC, Intel Xeon).", "r²SCAN relaxation of the stack in the DFT code, 10 runs (386 atoms): 170 to 411 s each on 16 vCPUs (AMD EPYC, Intel Xeon)."]}